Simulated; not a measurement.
{"formula": "Rb2PrCl5", "space_group": "Pnma", "property": "electronic permittivity and Born charges", "method": {"name": "HSE06 perturbation theory, with the ions held, on the structure from r²SCAN+rVV10", "program": "our DFT code", "known_error": "In our tests of HSE06 on 19 crystals without moments, the electronic permittivity was typically 2% from the measured one, and at worst 35% too low, but no tested crystal had 4f in the core."}, "notes": ["The indices and the reflectance, at normal incidence, hold well below the gap and above the vibrations, and the polarisability is by Clausius and Mossotti's relation. A single permittivity is a mean over directions, and the single index and the reflectance follow from the mean electronic permittivity. The principal indices are listed lowest first, and the birefringence is their spread.", "Tensors have x along a and y in the plane of a and b, and a Born tensor is that of the atom at its site's listed position, with a row for each direction of the field. An element's sites are numbered in the structure's order.", "The structure's stability wasn't tested in HSE06.", "The remaining notes are on the crystal's structure and ground state.", "Pr is calculated as trivalent, with its 4f electrons held in the core, so their moment and levels are left out. Its PAW file is pslibrary's, regenerated with an added f projector that was set by agreement with VASP.", "The gap in r²SCAN+rVV10 is usually too narrow, but the 4f levels that are left out, above all Pr's and Tb's, can really lie inside a wide gap, and make the real one narrower still."], "values": {"electronic_permittivity": 2.78, "refractive_index": 1.67, "principal_refractive_indices": [1.653, 1.663, 1.683], "birefringence": 0.03, "reflectance_below_the_gap": 0.062, "electronic_polarisability_Å3_per_formula_unit": 20.8, "electronic_permittivity_tensor": [[2.73, 0, 0], [0, 2.83, 0], [0, 0, 2.76]], "born_charges_e": [{"site": "Rb", "mean": 1.25, "tensor": [[1.27, 0.02, -0.07], [0, 1.23, -0.06], [-0.01, -0.12, 1.23]]}, {"site": "Pr", "mean": 3.6, "tensor": [[3.38, 0, -0.23], [0, 3.98, 0], [-0.28, 0, 3.45]]}, {"site": "Cl1", "mean": -1.2, "tensor": [[-0.96, 0, -0.09], [0, -0.99, 0], [-0.07, 0, -1.66]]}, {"site": "Cl2", "mean": -1.21, "tensor": [[-1.45, 0, 0.41], [0, -0.99, 0], [0.38, 0, -1.19]]}, {"site": "Cl3", "mean": -1.22, "tensor": [[-1.72, 0, -0.17], [0, -0.99, 0], [-0.24, 0, -0.96]]}, {"site": "Cl4", "mean": -1.23, "tensor": [[-0.9, -0.02, -0.2], [-0.01, -1.74, 0.25], [-0.21, 0.21, -1.05]]}]}, "structure": {"cell": {"a": 12.927, "b": 8.947, "c": 8.111}, "sites": [["Rb", "8d", 0.1705, 0.0076, 0.0613], ["Pr", "4c", 0.0065, 0.25, 0.5749], ["Cl", "4c", 0.0081, 0.25, 0.9198], ["Cl", "4c", 0.183, 0.25, 0.3796], ["Cl", "4c", 0.2962, 0.25, 0.8438], ["Cl", "8d", 0.0723, 0.5438, 0.6686]], "relaxed_in": "r²SCAN+rVV10", "starting_structure": "a calculated one from the Materials Project"}, "ground_state": {"method": "r²SCAN+rVV10", "program": "our DFT code", "energy_above_hull_meV_per_atom": 0, "magnetic_order_without_4f_moments": "none"}, "run_times": {"this_property": ["Our DFT code, HSE06 single point (32 atoms, 4 k-points): 3.1 min on 16 vCPUs (AMD EPYC).", "Our DFT code, HSE06 DFPT permittivity and Born charges with their ground state (32 atoms, 4 k-points): 15 min on 32 vCPUs (AMD EPYC).", "Together these used 8.6 vCPU-hours."]}}